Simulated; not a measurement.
{"material": "amorphous Ca₇₀Ti₂₀La₁₀", "nominal_atomic_percent": {"Ca": 70.0, "La": 10.0, "Ti": 20.0}, "how_its_cells_were_made": "The learned potential PET-MAD-S 1.6 cooled 6 melts of about 100 atoms (starting temperature 1600 to 1800 K) at 18 to 60 K/ps, with its pressure corrected to DFT's, to 45% of their starting temperature, and then to 300 K in a few ps. VASP, in r²SCAN at one k-point, without spin, then relaxed each glass's atoms and volume at 0 K. So fast a quench leaves more disorder than a real glass has, and the composition may really crystallise or unmix.", "caution": "Some of these results are doubtful; see the notes after them.", "cell": "Number 2 of 6. One cell's values scatter about the glass's.", "atoms_in_the_cell": {"Ca": 70, "La": 10, "Ti": 20}, "structure": {"method": "A learned potential's quench, relaxed in r²SCAN by VASP.", "cubic_cell_side_angstrom": 15.525, "positions_angstrom": {"Ca": [[5.34, 9.29, 1.75], [1.13, 11.04, 10.69], [3.62, 6.7, 14.23], [7.5, 12.84, 6.92], [12.45, 13.37, 2.06], [4.04, 4.16, 7.22], [12.78, 0.85, 11.11], [3.92, 7.68, 9.2], [0.71, 2.84, 10.31], [12.74, 4.46, 9.11], [9.44, 4.73, 0.34], [10.78, 14.69, 7.95], [3.9, 7.89, 5.36], [9.9, 10.23, 12.87], [8.59, 0.6, 14.21], [3.55, 1.77, 2.8], [4.0, 11.63, 8.2], [8.87, 7.47, 2.82], [10.75, 1.19, 1.63], [10.14, 10.89, 8.94], [1.0, 7.2, 11.26], [0.92, 14.67, 2.8], [1.19, 13.7, 7.11], [4.32, 15.19, 15.31], [13.17, 12.41, 12.21], [7.2, 7.93, 11.21], [6.93, 9.26, 7.88], [3.49, 0.57, 9.07], [10.21, 2.78, 7.09], [15.1, 7.78, 4.56], [13.09, 0.56, 4.31], [14.04, 0.93, 7.8], [4.29, 9.86, 12.54], [9.73, 3.82, 3.75], [6.51, 2.63, 5.26], [3.6, 13.55, 12.09], [14.29, 11.93, 5.13], [7.19, 4.63, 9.14], [3.16, 11.68, 0.22], [9.83, 14.01, 11.58], [7.53, 7.9, 14.83], [4.63, 14.9, 5.61], [13.91, 4.03, 5.2], [12.52, 10.81, 15.24], [14.11, 5.04, 12.31], [6.15, 13.32, 2.61], [7.11, 1.62, 1.74], [4.42, 3.19, 14.98], [10.58, 12.22, 5.04], [6.91, 12.41, 14.44], [6.82, 12.17, 10.62], [11.92, 2.89, 14.1], [5.81, 1.09, 11.93], [0.82, 5.61, 7.67], [13.55, 12.15, 8.62], [10.62, 6.37, 12.5], [7.2, 4.52, 13.05], [5.59, 5.41, 2.32], [15.45, 10.95, 1.93], [9.68, 2.57, 10.97], [1.92, 7.91, 1.75], [0.42, 14.05, 14.51], [11.48, 6.47, 5.62], [3.85, 4.29, 11.19], [3.01, 11.4, 4.34], [7.45, 6.33, 5.88], [1.45, 1.76, 5.91], [10.13, 7.26, 8.78], [7.3, 0.62, 8.48], [0.39, 14.74, 10.79]], "La": [[13.73, 8.0, 8.09], [13.16, 9.02, 10.94], [12.26, 14.97, 14.54], [0.37, 9.62, 13.96], [8.87, 15.34, 4.44], [7.28, 10.28, 4.48], [0.67, 9.57, 7.47], [2.1, 4.75, 3.9], [9.19, 10.76, 1.47], [12.09, 9.25, 3.45]], "Ti": [[12.14, 9.61, 6.59], [11.91, 6.02, 2.15], [13.35, 7.97, 13.92], [12.95, 3.41, 2.04], [1.3, 1.72, 0.04], [2.32, 1.34, 12.93], [9.71, 9.25, 5.84], [11.15, 7.78, 0.07], [10.11, 13.16, 15.03], [0.01, 6.35, 14.97], [14.68, 5.45, 2.11], [15.23, 1.61, 13.45], [14.94, 3.64, 15.5], [12.94, 5.8, 15.35], [1.65, 4.55, 0.91], [0.02, 2.75, 2.45], [14.15, 1.15, 0.7], [9.24, 13.95, 1.3], [1.45, 3.78, 13.74], [13.72, 7.96, 1.08]]}}, "density": {"method": "The volume that VASP's r²SCAN gave after the learned potential's quench.", "known_error": "Against 31 measured amorphous metals it was 3% high on average, and its root-mean-square error in a change was 9%.", "g_per_cm3": 2.29}, "resistivity": {"method": "Calculated by the Kubo–Greenwood formula, in r²SCAN without spin, by our plane-wave PAW DFT code, at 500 eV on a shifted 3×3×3 mesh. The formula's delta function is broadened to a half-width of 0.1 eV at 1/e of its height. The conductivity is averaged over the axes. The structure is VASP's relaxed one, with no thermal motion, so the temperature enters only by the Fermi function. Spin–orbit coupling, localisation beyond the cell, and a real sample's impurities, voids and surfaces are left out.", "known_error": "It narrowly missed our bar on 93 measured amorphous metals with under 40% of Mn, Fe and Co. It was about 10% low on average, and the root-mean-square error of the logarithm was 26% (32% among films), against 53% for one constant. By a split made afterwards, the 71 that are based on transition metals give 21% against 28%, with 83% of clearly different pairs in the right order, where our bar is 85%. All ten that measure over 300 µΩ cm came out at 0.4 to 0.7 of that. Only one of the 93 held nitrogen, and none was a boride or phosphide of an early transition metal.", "cautions": ["Some of these results are doubtful; see the notes after them."], "at_300_k_microohm_cm": 139.0, "at_other_broadenings_microohm_cm": {"0.05 eV": 135.0, "0.2 eV": 148.0, "0.4 eV": 172.0}, "notes_on_the_results": {"cautions": ["In this cell, the program found no broadening at which the conductivity is level at 300 K.", "Among the checked alloys that were calculated at 100 to 200 µΩ cm, one constant did as well as this method (22%), so a small difference from another such alloy may not be real."]}}, "density_of_states": {"method": "Our sums over the same levels, in r²SCAN without spin, by our plane-wave PAW DFT code, each broadened by exp(−x²/s²) with s = 0.15 eV, and counting both spins.", "known_error": "It wasn't checked against measurements. A measured Sommerfeld coefficient is larger than the bare one, by the electrons' coupling to vibrations and spins.", "at_the_fermi_level_per_ev_and_atom": 1.4}, "notes_on_the_results": {"caution": ["Some or all of this alloy's cells have partly unmixed, into domains about as wide as a cell. So the values can depend on the cell's size, and needn't be a uniform glass's."]}, "run_times": ["r²SCAN ground state and Kubo–Greenwood sums in our DFT code (100 atoms): 390 s on 60 vCPUs (Intel Xeon)."]}